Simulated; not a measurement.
{"property": "capture of carriers at a defect's level", "host": "zinc-blende GaAs", "formula": "GaAs", "space_group": "F-43m", "defect": "N on a site of As next to Si on a site of Ga", "symbol": "N_As–Si_Ga", "level": "(+1/0)", "series": ["Capture at the levels of N_As–Si_Ga in zinc-blende GaAs", "Capture at the (+1/0) level of N_As in zinc-blende GaAs, alone and with a neighbouring defect", "Capture at the (+1/0) level of Si_Ga in zinc-blende GaAs, alone and with a neighbouring defect"], "method": "Every value is calculated by DFT, and not measured, in our plane-wave PAW DFT code. Each is under its method's name: the screened hybrid HSE06; DD-r²SCAN, which is r²SCAN with a share of 1/ε∞ = 0.086 of unscreened exact exchange; the middle-range hybrid HISS; or plain r²SCAN, whose gap is too narrow. The cell has 216 sites, on r²SCAN's lattice, with one mean-value k-point and smooth cutoffs centred on 480 eV (HSE06 and HISS) and 510 eV (DD-r²SCAN and r²SCAN). The defect's runs and the band edges take large frozen cores for As. Each charge's start came from a search of many sites, shapes and spins in r²SCAN and HSE06, on an earlier build. HSE06 relaxed those starts. To find two states that a downhill path joins, one charge's structure is then given the other charge and relaxed. Each method relaxed both states at those spins, and followed each along the line through the minima, with closed shells kept unpolarised. Lower electronic states were searched for at both minima's structures, and not at the other points. The points take a looser SCF tolerance than the default, which moved a test's energy by under 0.2 meV. Where the carrier leaves its orbital on the defect, the difference of the two curves is extended as a straight line. Levels have Kumagai and Oba's correction (Phys. Rev. B 89, 195205), and count from that method's own band edges. The ions beyond the cell are added, as a second vibration that a point charge displaces, to the relaxation energies, Huang–Rhys factors, light, barriers and cross-sections. Cross-sections follow Alkauskas, Yan and Van de Walle (Phys. Rev. B 90, 075202), on each method's anharmonic curves. All take HSE06's electron–phonon coupling with the bands within 26 meV of the edge, uncorrected for the cell's charge, and a point charge's Sommerfeld factor at HSE06's harmonic mean mass. That analysis is by our own code. There is no spin–orbit coupling, dispersion term, vibrational entropy or narrowing of the gap by vibrations.", "lab_check": {"result": "This kind missed most of the marks that were set before it was compared with measurements. Only its levels passed. The figures are HSE06's, mostly for Si, Ge and GaN, and no gate oxide or silicon nitride was checked.", "levels": "Passed in HSE06 and DD-r²SCAN, and missed in the other two. 55 of 57 were found, and missed by 0.13 eV on average (10% of the gap), and by up to 0.67. DD-r²SCAN's missed by 0.13, HISS's by 0.18 and r²SCAN's by 0.28. Differences within a host missed by 0.14 eV, which is 90% of their mean size, though those over 0.2 eV had the right sign in 93% of pairs. The only three in oxides (Ga₂O₃ and ZnO) were all about 0.4 eV too shallow (34 to 71% of their depth). HSE06's gaps of GaN and AlN are 8% too narrow, and the other hybrids' 5 to 16% too wide. Oxides' gaps may be further off.", "relaxation_energies": "Missed. 20 were too large by 0.17 eV on average (53% of the measured mean), as an offset and not a factor, and the other hybrids' were larger still. In GaN about 0.07 eV of that comes from how the measured ones are defined. Changes within a host were good to 28%, and those over 0.1 eV had the right sign in 96% of pairs. Ten phonon energies were 37% too low, largely as they leave out the ions beyond the cell.", "light": "Missed. All 16 energies were too low, by 0.45 eV on average (17%; DD-r²SCAN's missed by 12% and HISS's by 11%) and by up to 1.3 in ZnO, though changes over 0.2 eV within a host all had the right sign. Ten widths in GaN were within 11% on average, but their order was unreliable.", "cross_sections": "Missed badly. 30 of 44 got a value. The 16 that release under three times their relaxation energy were off by a median factor of 10, and by up to 10⁵. The other 14 were off by a median factor of about 6,000, and by up to 10¹⁰ or more, nearly all too low, as were all 7 at attractive centres.", "barriers": "Missed. The cross-sections' own had a value for only 11, which missed by 0.02 eV on average, or as much as their size. Of the 16 classical barriers on the curves, 8 were under 0.1 eV, and the rest were 0.12 to 2.3 eV. So a high barrier or a small cross-section here doesn't show that the real capture is slow."}, "known_error": "A random sample, of 69 levels of 25 defects, was repeated in HSE06 in a cell about twice as large, at one k-point. In gaps over 2 eV the levels moved by 0.3% of the gap on average, the relaxation energies by 1.5% of their mean and the barriers by 5% of theirs. In narrower gaps those were 1.3%, 7% and 27%, the last mostly in a few cases. Cross-sections typically moved under twofold, but at worst by over 10⁵ (in Ge). By the later, fuller set of those repeats, about one in nine distances between the minima, and one in seven Huang–Rhys factors, moved by 10% or more. Searching 26 crossings in all coordinates changed their barriers by about 20% of their mean, and lowered 5 by over 0.1 eV. In a small cell, VASP's HSE06 repeated 172 sums of the two relaxation energies to 0.3% of their mean in the wider gaps, and to 0.5% in the narrower. In one more it ended in another electronic state, and was 55% higher. A barrier that rests on an extended curve is rough. Searching 61 defects again, with three times the random moves, found a lower state at 7 of their 183 stable charges (4%).", "definitions": "Q is the mass-weighted distance along the straight line from the higher charge's minimum (x = 0) to the lower's (x = 1). A charge's relaxation energy is its energy at the other's structure above its own minimum. Its phonon energy is from the cell's curvature along Q about that minimum, and its Huang–Rhys factor counts the phonons in its relaxation. A barrier on the curves is the least classical energy at which the two states meet, with the carrier at its band's edge. Tunnelling or a crossing off the line can make a real activation energy far lower, and a repulsive centre's field adds to it. Marcus's is (released − λ)²/4λ, for the mean relaxation energy λ, where the two are within twofold. A capture is inverted if it releases more than the final charge's relaxation energy. Light's energies are vertical ones, between the level and that band's edge. They're given where they lie in the gap and both charges keep the carrier on the defect, and don't show that it glows. A width is at half height, for a Gaussian. It takes one vibration along the line for all those in the cell, and so is narrower than they would give wherever soft and stiff ones both take part. A cross-section is for direct capture by many phonons alone, into one final structure, and is the coefficient over √(3kT/m), with the density-of-states mass. It leaves out capture through excited or hydrogen-like states, other vibrations, Auger capture and light, so a real one can be far larger. The carrier is taken to be in its band, though many oxides trap holes by themselves. A host's atom between the sites, with an empty site beside it, has sometimes just swung aside by about 1 Å, with its bonds whole. A small v is a vacancy.", "notes_with_values_in_HSE06_unless_they_name_another_method": ["Some of these results are doubtful; see the notes after them."], "band_gap_eV": {"HSE06": 1.35, "DD-r²SCAN": 1.35, "HISS": 1.72, "r²SCAN": 0.96}, "level_above_valence_band_eV": {"HSE06": 1.24, "DD-r²SCAN": 1.21, "HISS": 1.53, "r²SCAN": 0.94}, "distance_between_the_minima_u½Å": {"HSE06": 1.06, "DD-r²SCAN": 1.06, "HISS": 1.01, "r²SCAN": 1.01}, "longest_move_of_an_atom_Å": {"HSE06": 0.04, "DD-r²SCAN": 0.04, "HISS": 0.04, "r²SCAN": 0.04}, "part_of_each_relaxation_energy_from_ions_beyond_the_cell_eV": 0.01, "states": [{"charge": 1, "net_spin_μB": 0, "structure_in_HSE06": "One Si lies 0.43 Å from a 4-fold site of Ga, with 1 N at 1.82 Å and 3 As at 2.44 Å. One N lies on a 4-fold site of As, with 1 Si at 1.82 Å and 3 Ga at 2.17 to 2.18 Å. Those two atoms are 1.82 Å apart.", "relaxation_energy_eV": {"HSE06": 0.07, "DD-r²SCAN": 0.07, "HISS": 0.07, "r²SCAN": 0.06}, "phonon_energy_meV": {"HSE06": 20, "DD-r²SCAN": 20, "HISS": 21, "r²SCAN": 20}, "Huang_Rhys_factor": {"HSE06": 3.1, "DD-r²SCAN": 3.2, "HISS": 3.1, "r²SCAN": 2.9}}, {"charge": 0, "net_spin_μB": 1, "structure_in_HSE06": "One Si lies 0.45 Å from a 4-fold site of Ga, with 1 N at 1.84 Å and 3 As at 2.45 to 2.46 Å. One N lies on a 4-fold site of As, with 1 Si at 1.84 Å and 3 Ga at 2.13 to 2.15 Å. Those two atoms are 1.84 Å apart.", "relaxation_energy_eV": {"HSE06": 0.06, "DD-r²SCAN": 0.06, "HISS": 0.07, "r²SCAN": 0.06}, "phonon_energy_meV": {"HSE06": 19, "DD-r²SCAN": 19, "HISS": 20, "r²SCAN": 19}, "Huang_Rhys_factor": {"HSE06": 2.9, "DD-r²SCAN": 2.9, "HISS": 2.9, "r²SCAN": 2.7}}], "electron_capture": {"reaction": "N_As–Si_Ga(+1) + e⁻ → N_As–Si_Ga(0)", "centre": "attractive", "energy_released_eV": {"HSE06": 0.11, "DD-r²SCAN": 0.14, "HISS": 0.19, "r²SCAN": 0.01}, "barrier_on_the_curves_eV": {"HSE06": 0.01, "DD-r²SCAN": 0.03, "HISS": 0.07, "r²SCAN": 0.01}, "Marcus's_barrier_eV": {"HSE06": 0.01, "DD-r²SCAN": 0.02, "HISS": 0.05, "r²SCAN": 0.01}, "emitted_light_eV": {"DD-r²SCAN": 0.08, "HISS": 0.12}, "its_width_at_0_K_eV": {"HISS": 0.09}, "absorbed_light_that_frees_the_carrier_eV": {"HSE06": 0.18, "DD-r²SCAN": 0.21, "HISS": 0.26, "r²SCAN": 0.08}, "direct_multiphonon_cross_section_at_300_K_cm²": {"HSE06": 6.1e-14, "DD-r²SCAN": 4.2e-14, "HISS": 1.6e-14, "r²SCAN": 1.7e-14}, "its_range_among_the_hybrids_in_decades": 0.6, "in_HSE06": {"coupling_eV_per_u½Å": 0.043, "coupling_taken_at": "N_As–Si_Ga(0)", "Sommerfeld_factor_at_300_K": 3.2, "coefficient_at_300_K_cm³_per_s": 2.9e-06, "cross_section_cm²": {"150 K": 1.1e-13, "450 K": 4.2e-14}, "its_activation_energy_near_300_K_eV": -0.02}}, "hole_capture": {"reaction": "N_As–Si_Ga(0) + h⁺ → N_As–Si_Ga(+1)", "centre": "neutral", "energy_released_eV": {"HSE06": 1.24, "DD-r²SCAN": 1.21, "HISS": 1.53, "r²SCAN": 0.94}, "barrier_rests_on_an_extended_curve_in": "HSE06, DD-r²SCAN, HISS and r²SCAN", "barrier_on_the_curves_eV": {"HSE06": "over 2.5", "DD-r²SCAN": 2.37, "HISS": "over 2.5", "r²SCAN": 1.75}, "Marcus's_barrier_eV": {"HSE06": "over 2.5", "DD-r²SCAN": "over 2.5", "HISS": "over 2.5", "r²SCAN": "over 2.5"}, "emitted_light_eV": {"HSE06": 1.18, "DD-r²SCAN": 1.13, "HISS": 1.46, "r²SCAN": 0.88}, "its_width_at_0_K_eV": {"HSE06": 0.1, "DD-r²SCAN": 0.1, "HISS": 0.1, "r²SCAN": 0.09}, "absorbed_light_that_frees_the_carrier_eV": {"HSE06": 1.31, "DD-r²SCAN": 1.27, "HISS": 1.6}, "doubts_on_the_cross_section": "In HSE06 the capture releases over three times its relaxation energy, where one vibration gives far too little, and other routes usually take over.", "direct_multiphonon_cross_section_at_300_K_cm²": {"HSE06": "under 1e-24", "DD-r²SCAN": "under 1e-24", "HISS": "under 1e-24", "r²SCAN": "under 1e-24"}, "in_HSE06": {"coupling_eV_per_u½Å": 0.002, "coupling_taken_at": "N_As–Si_Ga(+1)", "Sommerfeld_factor_at_300_K": 1.0}}, "agreement_between_methods": {"the_level_lies": {"in the gap's upper half": "HSE06, DD-r²SCAN, HISS and r²SCAN"}, "the_lower_barrier_on_the_curves_is": {"the electron's": "HSE06, DD-r²SCAN, HISS and r²SCAN"}, "the_electron's_capture_is": {"inverted": "HSE06, DD-r²SCAN and HISS", "not inverted": "r²SCAN"}, "the_hole's_capture_is": {"inverted": "HSE06, DD-r²SCAN, HISS and r²SCAN"}, "range_of_λ_among_the_hybrids_as_percent_of_its_mean": 5}, "atoms_in_HSE06": {"orbital_that_takes_the_carrier": "By Löwdin's projections at x = 0.5 and one k-point, which can make like atoms differ, it has 9% on N1 (mostly s), 8% on Ga2 (mostly p), 8% on Ga1 (mostly p) and 8% on Si1 (mostly s), and 23% on the half of the atoms that is furthest from the defect.", "bonds_and_near_distances_that_change_most_Å_from_+1_to_0": ["Ga3–N1 2.175 → 2.133", "Ga5–As2 2.538 → 2.512", "As1–Ga4 2.538 → 2.512", "Ga1–N1 2.173 → 2.149", "Ga2–N1 2.173 → 2.150", "As3–Si1 2.443 → 2.461"], "columns": "atom | place at x = 0, in Å from the defect's middle | move to x = 1, in Å | moments at x = 0 and 1, in μB | Bader charges likewise", "nearest_atoms": ["Si1 | -0.53 -0.53 -0.53 | 0.02 -0.01 0.02 | 0.00 0.09 | 1.62 1.52", "N1 | 0.53 0.53 0.53 | 0.02 0.01 0.02 | 0.00 0.06 | -1.81 -1.79", "Ga1 | -0.62 1.83 1.83 | 0.04 0.00 0.00 | 0.00 0.07 | 0.98 0.95", "Ga2 | 1.83 1.83 -0.62 | 0.00 0.00 0.04 | 0.00 0.07 | 0.98 0.95", "Ga3 | 1.83 -0.62 1.83 | -0.01 0.02 -0.01 | 0.00 0.04 | 0.98 0.98", "As1 | 0.62 -2.05 -2.05 | -0.02 -0.02 -0.02 | 0.00 0.03 | -0.84 -0.83", "As2 | -2.05 -2.05 0.62 | -0.02 -0.02 -0.02 | 0.00 0.03 | -0.84 -0.83", "As3 | -2.05 0.62 -2.05 | 0.00 -0.02 0.00 | 0.00 0.02 | -0.84 -0.83", "Ga4 | -0.79 -3.54 -3.54 | 0.01 -0.01 -0.01 | 0.00 0.03 | 0.81 0.80", "Ga5 | -3.54 -3.54 -0.79 | -0.01 -0.01 0.01 | 0.00 0.03 | 0.81 0.80"]}, "curves_in_HSE06": {"columns": "x | Q in u½Å | the cell's energy in eV above its own minimum, of N_As–Si_Ga(+1) | of N_As–Si_Ga(0). Brackets mark a point that the curve leaves out, as one charge's electrons are changing their state there or before it, and a dash one that wasn't obtained.", "points": ["-7.25 | -7.66 | 2.589 | –", "-5.25 | -5.55 | 1.391 | (1.761)", "-3.39 | -3.59 | 0.593 | (0.888)", "-1.62 | -1.71 | 0.137 | 0.320", "0.00 | 0.00 | 0.000 | 0.047", "0.25 | 0.26 | 0.003 | 0.027", "0.50 | 0.53 | 0.014 | 0.012", "0.75 | 0.79 | 0.030 | 0.003", "1.00 | 1.06 | 0.054 | 0.000", "2.71 | 2.86 | 0.404 | 0.142", "4.49 | 4.75 | 1.131 | 0.609", "6.25 | 6.60 | 2.230 | 1.413", "8.03 | 8.49 | (3.752) | 2.617"]}, "host_crystal": {"primitive_cell_Å": ["2.8340 -2.8341 0.0000", "-2.8340 0.0000 -2.8340", "2.8340 2.8341 0.0000"], "supercell_matrix": [[3, 6, 3], [3, 0, 3], [3, 0, -3]], "nearest_image_Å": 17, "means_over_directions_in_r²SCAN": {"optical_permittivity": 11.67, "static_permittivity": 13.6, "mean_longitudinal_optical_phonon_meV": 36}, "masses_of_one_band_and_valley_in_HSE06": {"electron": {"density_of_states": 0.061, "harmonic_mean": 0.061}, "hole": {"density_of_states": 0.58, "harmonic_mean": 0.13}}}, "notes_on_the_results": {"notes_with_values_in_HSE06_unless_they_name_another_method": ["N_As–Si_Ga(0) is never the lowest charge (a negative U), by at least 0.08 eV: +1 and -1 are equal at 1.17 eV from the valence band's edge.", "In the search for starts this pair at +1 lay above its separated parts at every Fermi level, so there it isn't bound, and would last only while they can't move.", "In DD-r²SCAN and r²SCAN the carrier's orbital reaches across much of the cell, so its values may depend on the cell's size.", "In this host bonds that should be equal can come out slightly unequal. "]}, "run_times": ["HSE06 relaxation and search for lower electronic states in our DFT code, 3 runs (216 atoms): 40 to 59 s each on one H100.", "HSE06 in our DFT code: both charges' relaxations, the points of both curves, and the searches for lower electronic states (216 atoms): 422 s on one H100.", "HSE06 relaxation of the perfect supercell, and band edges in the primitive cell, in our DFT code (216 atoms): 14 s on one H200.", "HSE06 electron–phonon couplings with the band edges in our DFT code (216 atoms): 489 s on one H100.", "DD-r²SCAN in our DFT code: both charges' relaxations, the points of both curves, and the searches for lower electronic states (216 atoms): 525 s on one H100.", "DD-r²SCAN relaxation of the perfect supercell, and band edges in the primitive cell, in our DFT code (216 atoms): 17 s on one H100.", "HISS in our DFT code: both charges' relaxations, the points of both curves, and the searches for lower electronic states (216 atoms): 508 s on one H100.", "HISS relaxation of the perfect supercell, and band edges in the primitive cell, in our DFT code (216 atoms): 37 s on one H100.", "r²SCAN in our DFT code: both charges' relaxations, the points of both curves, and the searches for lower electronic states (216 atoms): 2,725 s on 32 vCPUs (Intel Xeon 6975P-C).", "r²SCAN relaxation of the perfect supercell, and band edges in the primitive cell, in our DFT code (216 atoms): 69 s on 32 vCPUs (AMD EPYC 9755)."]}